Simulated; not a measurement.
{"material": "amorphous Ge₅Se₅₈Te₃₇", "family": "infrared chalcogenide glasses", "design": {"base": "Se", "second": "Te", "second_percent": 37, "third": "Ge", "third_percent": 5, "fourth": null, "fourth_percent": 0}, "nominal_atomic_percent": {"Ge": 5.0, "Se": 58.0, "Te": 37.0}, "method": "One cell of this glass, which learned potentials quenched from the melt and DFT then relaxed. One cell's values scatter about the glass's. The melts were cooled under a load, which was chosen to bring six trial glasses near their measured densities. So fast a quench leaves more disorder than a real glass has, and the composition may really crystallise or unmix. VASP then calculated the cells in r²SCAN+rVV10 at one k-point, without spin. A cell counts as relaxed if no force is over 0.15 eV/Å. A learned potential proposes how the ions follow a strain or a field, and directions in which it slides are pinned. That can leave one cell's modulus a fifth too high. The moduli are Voigt's averages, an upper bound. Neighbours are counted within 0.4 Å of the sum of their covalent radii but not across four-membered rings, and their means are over the atoms. The mean bond length averages each kind of bond's median. The formation energy is from the elements' crystals and molecules, whose runs had their own cutoff and k-meshes, with no correction. The electrons' responses are plain r²SCAN's. The spectrum is of independent electrons on a finer mesh, with the empty bands raised by HSE06's shift. Tauc's line is fitted where α is 100,000 to 400,000 per cm. The index is at 1550 nm, from that spectrum alone. The index leaves out the defects' absorption, below the Tauc gap or under 0.25 eV in r²SCAN. A nearly gapless cell's index can be a fifth from the others'.", "check_against_measurements": {"summary": "Against measurements on chalcogenide films and glasses, this method's mean error, and its root-mean-square error in a change, were: density 3% low and 4% (32 cases, and 1 with no value); Young's modulus 14% low and 20% (32 cases); index 7% high and 11% (18 cases); dielectric constant κ 4% high and 24% (8 cases, and 2 with no value); Tauc gap 22% low and 29% (27 cases). Over amorphous materials of all sorts, they were 1% high and 2% for 50 bond lengths, and 1% high and 13% for 53 coordination numbers. Between like materials the Tauc gap did no better than predicting no change. There were too few cases to judge dielectric constant κ. No formation energy or thermal conductivity was compared.", "properties": {"density": {"bar": "met", "least_change_taken_as_resolved": "10%"}, "Young's modulus": {"bar": "missed, with an error in a change of 20%, against a bar of 13% and 44% for predicting no change", "least_change_taken_as_resolved": "22%"}, "refractive index": {"bar": "missed, with an error in a change of 11%, against a bar of 3.5% and 22% for predicting no change", "least_change_taken_as_resolved": "13%"}, "mean bond length": {"bar": "missed, with an error in a change of 2.7% among films, against a bar of 2% and 22% for predicting no change", "least_change_taken_as_resolved": "4%"}, "mean coordination number": {"bar": "missed, with an error in a change of 13% (15% among films), against a bar of 10% and 69% for predicting no change", "least_change_taken_as_resolved": "17%"}}, "failed": {"Tauc gap, between like materials": "an error in a change of 29%, against a bar of 9% and 24% for predicting no change"}}, "atoms_in_the_cell": {"Ge": 5, "Se": 58, "Te": 37}, "density_g_per_cm3": 4.871, "youngs_modulus_gpa": 17.775, "mean_coordination": 2.24, "mean_bond_length_angstrom": 2.554, "formation_energy_ev_per_atom": 0.056, "bulk_modulus_gpa": 13.163, "shear_modulus_gpa": 6.971, "failures": [], "structure_from_the_learned_potential": {"cubic_cell_side_angstrom": 14.814, "positions_angstrom": {"Ge": [[8.872, 2.239, 10.981], [11.384, 12.93, 1.215], [3.742, 8.757, 9.146], [4.329, 0.006, 3.822], [3.647, 2.198, 6.431]], "Se": [[9.154, 5.638, 4.561], [14.537, 4.966, 3.68], [7.785, 3.709, 4.625], [9.79, 4.021, 7.744], [6.132, 13.887, 2.605], [10.478, 2.314, 0.248], [5.288, 9.608, 6.024], [9.558, 4.533, 11.334], [3.736, 13.44, 5.663], [3.776, 3.469, 12.624], [11.884, 1.669, 6.022], [0.156, 12.042, 1.353], [4.322, 10.964, 9.898], [4.356, 7.338, 1.092], [0.398, 13.098, 6.907], [1.837, 12.002, 8.388], [4.012, 7.133, 10.898], [11.591, 10.847, 0.045], [2.481, 0.19, 2.297], [14.36, 2.369, 10.382], [9.193, 12.945, 7.69], [12.876, 9.78, 6.2], [11.434, 12.45, 3.571], [7.84, 1.812, 8.945], [1.349, 1.808, 5.756], [12.2, 1.686, 1.749], [5.316, 10.231, 0.66], [8.948, 9.151, 12.88], [4.986, 2.184, 4.503], [1.72, 9.349, 12.384], [5.575, 13.487, 13.08], [5.406, 7.947, 7.65], [8.559, 2.147, 3.057], [2.334, 4.551, 8.816], [7.927, 12.09, 0.455], [9.412, 13.908, 0.351], [6.348, 7.438, 11.032], [4.152, 4.359, 7.394], [10.129, 9.85, 9.315], [13.494, 11.462, 10.819], [7.926, 7.313, 3.508], [0.641, 4.167, 0.322], [6.062, 10.174, 2.863], [10.665, 0.797, 11.52], [4.268, 0.602, 8.009], [9.953, 14.222, 4.241], [0.584, 3.391, 12.25], [4.8, 14.555, 11.166], [9.886, 5.55, 0.636], [0.19, 9.668, 1.317], [13.412, 8.145, 9.872], [12.881, 12.978, 7.377], [6.61, 4.407, 0.702], [0.465, 5.76, 11.773], [2.665, 6.326, 5.527], [3.21, 11.416, 0.703], [7.455, 1.728, 12.883], [13.078, 14.567, 0.728]], "Te": [[13.463, 3.606, 6.499], [11.968, 5.141, 2.32], [13.2, 5.238, 14.638], [3.389, 1.747, 14.691], [6.57, 1.437, 1.555], [11.87, 2.625, 12.95], [1.564, 8.269, 4.208], [1.32, 0.335, 13.443], [11.078, 8.312, 11.081], [4.688, 8.138, 3.785], [1.376, 9.302, 8.157], [13.875, 13.987, 11.133], [7.99, 13.21, 5.414], [2.769, 11.563, 4.21], [2.063, 13.905, 10.97], [12.493, 9.263, 1.823], [9.309, 8.307, 7.406], [1.238, 6.198, 1.972], [13.562, 5.615, 9.772], [12.282, 0.437, 8.294], [3.5, 11.198, 12.935], [6.877, 10.95, 9.709], [14.356, 10.495, 13.033], [7.07, 7.604, 13.607], [6.238, 3.951, 12.882], [13.591, 7.61, 4.907], [11.675, 5.723, 7.132], [4.262, 4.86, 1.695], [1.243, 2.409, 3.276], [0.781, 6.204, 7.392], [8.271, 5.421, 9.284], [9.108, 7.89, 1.255], [7.388, 13.881, 9.289], [1.911, 1.428, 9.28], [0.15, 12.383, 3.917], [10.481, 9.87, 5.435], [7.579, 11.59, 12.634]]}}, "structure_relaxed_by_dft": {"cubic_cell_side_angstrom": 14.88, "positions_angstrom": {"Ge": [[8.914, 2.338, 10.932], [11.411, 12.997, 1.086], [3.845, 9.019, 8.981], [4.377, 14.722, 3.783], [3.628, 1.902, 6.497]], "Se": [[8.932, 5.772, 4.895], [14.704, 4.925, 3.786], [7.311, 4.067, 4.71], [10.185, 4.026, 7.462], [6.218, 13.994, 2.505], [10.505, 2.326, 0.258], [5.174, 9.541, 5.845], [9.363, 4.719, 11.059], [3.822, 13.179, 5.528], [3.847, 3.329, 12.757], [12.222, 1.785, 5.986], [14.827, 12.108, 1.522], [4.422, 11.308, 9.491], [4.324, 7.419, 0.962], [0.679, 13.102, 7.254], [1.173, 11.686, 9.042], [3.708, 7.513, 10.826], [11.475, 10.791, 0.116], [2.473, 0.045, 2.311], [14.577, 2.478, 10.476], [9.425, 13.136, 7.68], [13.328, 9.875, 6.154], [11.604, 12.917, 3.482], [7.788, 1.769, 8.951], [1.302, 1.596, 5.788], [12.271, 1.578, 1.647], [5.226, 10.324, 0.61], [8.69, 9.211, 12.844], [4.917, 2.03, 4.551], [1.467, 9.533, 12.308], [5.793, 13.468, 13.06], [5.566, 8.057, 7.601], [8.424, 2.425, 3.386], [2.491, 4.227, 8.962], [7.942, 12.155, 0.298], [9.419, 13.974, 0.206], [5.936, 6.776, 10.973], [4.321, 3.981, 7.542], [10.346, 10.09, 9.401], [13.032, 11.774, 11.351], [8.145, 7.751, 3.917], [0.485, 4.376, 0.336], [5.894, 10.303, 2.835], [10.899, 1.139, 11.422], [4.19, 0.241, 8.023], [9.915, 14.495, 4.104], [0.626, 3.362, 12.469], [5.007, 14.542, 11.187], [9.689, 5.448, 1.211], [0.039, 9.74, 1.485], [13.581, 8.163, 10.195], [13.158, 13.134, 7.298], [6.612, 4.451, 0.665], [0.158, 5.736, 12.191], [2.949, 6.044, 5.629], [3.143, 11.531, 0.444], [7.69, 1.757, 12.937], [13.079, 14.629, 0.421]], "Te": [[13.849, 3.694, 6.56], [11.958, 5.094, 2.598], [13.081, 5.473, 0.045], [3.428, 1.6, 0.009], [6.681, 1.557, 1.659], [11.762, 3.002, 13.042], [1.92, 8.152, 4.565], [1.313, 0.309, 13.538], [11.162, 8.387, 11.079], [4.849, 7.96, 3.6], [1.349, 9.129, 8.215], [13.936, 14.169, 11.324], [8.191, 13.181, 5.416], [2.728, 11.574, 3.857], [2.067, 13.927, 11.109], [12.414, 9.269, 1.96], [9.551, 8.755, 7.325], [1.31, 6.178, 2.086], [13.81, 5.616, 9.896], [12.554, 0.511, 8.224], [3.398, 11.177, 12.779], [6.934, 10.861, 9.788], [14.206, 10.576, 13.283], [6.772, 7.648, 13.258], [6.281, 3.884, 12.974], [13.833, 7.627, 4.921], [12.046, 5.853, 6.986], [4.152, 4.939, 1.645], [1.293, 2.278, 3.331], [1.147, 6.11, 7.592], [8.443, 5.304, 8.756], [9.087, 7.874, 1.486], [7.613, 14.004, 9.306], [1.969, 1.391, 9.399], [0.137, 12.545, 4.055], [10.894, 10.347, 5.554], [7.837, 11.788, 12.484]]}}, "run_times": ["melt and quench on a learned NEP in LAMMPS, and an anneal on PET-MAD-S 1.6, 6 runs (100 atoms): 928 to 1,605 s each on 4 vCPUs (AMD EPYC).", "r²SCAN+rVV10 relaxation in VASP, 6 runs (100 atoms): 1,000 to 2,421 s each on 16 vCPUs (AMD EPYC, Intel Xeon).", "a step, with no result, 4 runs: 80 to 168 s each on 16 vCPUs (AMD EPYC, Intel Xeon).", "r²SCAN+rVV10 elastic constants in VASP, 5 runs (100 atoms): 1,433 to 2,543 s each on 16 vCPUs (AMD EPYC, Intel Xeon).", "HSE06 levels in VASP, 4 runs (100 atoms): 265 to 384 s each on 16 vCPUs (AMD EPYC).", "r²SCAN optical spectrum in VASP, 4 runs (100 atoms): 699 to 1,139 s each on 16 vCPUs (AMD EPYC, Intel Xeon).", "r²SCAN+rVV10 elastic constants in VASP, with no result: 1,539 s on 16 vCPUs (AMD EPYC)."]}